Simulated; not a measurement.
{"formula": "Sm3Ni6Ga2", "space_group": "Im-3m", "property": "plasma frequency and Fermi velocity", "method": {"name": "r²SCAN", "program": "Our DFT code and BoltzTraP2 26.3.1", "known_error": "In our tests on 28 metals, its plasma frequencies missed the measured ones by 13% in the median and were mostly too high, most of all in the magnets Fe and FeSn, at 1.7 and 2.6 times the measured."}, "notes": ["BoltzTraP2 interpolated the bands from 1059 irreducible k-points. The sums over the Fermi surface are at 300 K, without spin–orbit coupling. The plasma frequency is Drude's, unscreened. All electrons are taken to have one mean free path λ, which isn't calculated. Correlations that make electrons heavier are left out.", "The remaining notes are on the crystal's structure and ground state.", "Sm is calculated as trivalent, with its 4f electrons held in the core, so their moment and levels are left out. Its PAW file is pslibrary's, regenerated with an added f projector that was set by agreement with VASP."], "structure": {"cell": {"a": 8.925}, "sites": [["Sm", "12e", 0.2919, 0, 0], ["Ni", "24h", 0, 0.3352, 0.3352], ["Ga", "8c", 0.25, 0.25, 0.25]], "relaxed_in": "r²SCAN", "starting_structure": "a measured one from the Crystallography Open Database"}, "values": {"plasma_frequency_eV": 2.07, "rms_fermi_velocity_1e5_m_per_s": 1.89, "resistivity_times_mean_free_path_1e-16_ohm_m2": 24.1}, "ground_state": {"method": "r²SCAN", "program": "our DFT code", "energy_above_hull_meV_per_atom": 1, "magnetic_order_without_4f_moments": "none"}, "notes_on_the_results": {"notes": ["On their own k-mesh, these sums have 0.74 states per eV and atom at the Fermi level."]}, "run_times": {"this_property": ["Our DFT code, r²SCAN single point with band energies (22 atoms, 5×5×5 k-mesh, bands at 16 k-points): 28 s on 4 vCPUs (AMD EPYC).", "Our DFT code, r²SCAN single point with band energies, 11 runs (22 atoms, 5×5×5 k-mesh): from 14 s (bands at 35 k-points) to 72 s (bands at 530 k-points) on 16 vCPUs (AMD EPYC), summing to 9.0 min.", "BoltzTraP2, band interpolation and Boltzmann transport, 6 runs (22 atoms, 14 bands): from 5 s (16 irreducible k-points) to 36 s (1,059 irreducible k-points) on 4 vCPUs (AMD EPYC), summing to 72 s.", "Together these used 2.5 vCPU-hours."]}}